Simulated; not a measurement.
{"step": "SiI2CH3* → CH3* + SiI2*", "face": "C54-TiSi₂(131)", "about": "Part of a network of reactions for the thermal atomic layer deposition of TiSi2 on itself. The slab was cut from the crystal at rev-vdW-DF2's lattice (a = 4.805, b = 8.267, c = 8.541 Å), and is 7.5 Å thick, with its lowest 50% of atoms held and Si and Ti outermost. In rev-vdW-DF2 its surface energy is 10% above that of the lowest face that was tried, (111), at chemical potentials midway between those of the film's equilibria with its two neighbouring solids. In rev-vdW-DF2's tests of this slab with Cl, CO and an adatom, a finer k-mesh than the energies' moved an energy of adsorption by up to 0.01 eV (0.8%), a wider cell (where the site was the same) by 0.008 eV (0.5%), and more held layers by 0.01 eV (0.7%), where the percentages are of those energies' mean size. By rev-vdW-DF2's static energies this ending would take up more Si even at the film's Si-poor limit, so a lone fragment here binds to a face that would probably be partly covered. The film is taken to be this form of the crystal, though it may grow in another, or be amorphous.", "method": "Plane-wave PAW DFT in our DFT code. rev-vdW-DF2 made the structures and vibrations, from starts that learned potentials proposed, and r²SCAN+rVV10, optB88-vdW and RPBE are single points on those structures. optB88-vdW is close kin to rev-vdW-DF2, so their agreement shows little, and RPBE has no dispersion, so it binds large fragments too weakly. A star marks what is adsorbed. Each fragment is alone in its cell on a clean face, where a film that grows is crowded and rough. Energies are electronic, with no zero-point energy unless they say so. The slab is Ti24Si48, with its lowest 36 atoms held, in a cell of 1.11 nm² by 25 Å, with a dipole correction. Its k-mesh is 2×2 shifted for structures and 3×3 shifted for energies, which are extrapolated from a Gaussian smearing of 0.2 eV. Each energy had a search for lower electronic states. rev-vdW-DF2's also tested for a magnet, and the other methods have spin only where it found one. Wavenumbers are with the slab held still, so by the reduced mass the stretch of a bond to one of its atoms is too low, by up to about half where that atom is much the lighter. Reactants and products are each at their lowest found, and apart, from runs that aren't among those timed here. Atoms count as bonded within 1.22 times the sum of their covalent radii plus 0.1 Å, and hollows of different stacking aren't told apart.", "search": "The learned potential PET-MAD began 18 scans and 40 guesses with the bonds half made, and refined the lowest, which it also tried at 24 other places. Another learned potential climbed from 32 copies of the lowest tops. DFT tried 1 of the lowest paths, and a lower one may exist. Moves between sites and conformers are taken to be faster than the step. One calculator jumped between all these structures, which is the likely cause of any warning on its trajectory's energy.", "known_errors": ["Against 15 barriers of small molecules on Ru, Rh, Ir and NiAl, derived from measurements (three are those of functionals that match molecular beams, one of them RPBE), the mean absolute error was 0.41 eV (46% of the mean size) in rev-vdW-DF2, 0.50 (55%) in r²SCAN+rVV10, 0.35 (39%) in optB88-vdW and 0.16 (18%) in RPBE. On average rev-vdW-DF2 put the 7 from the gas 0.56 eV (77%) too low, the 5 splittings on the surface 0.29 eV (31%) too low and the 3 recombinations 0.28 eV (22%) too high. In rev-vdW-DF2, 29 differences between them of over 0.2 eV (0.87 on average) were 58% off, and 86% had the right sign. So rev-vdW-DF2 missed our pass mark (0.2 eV and 25%, with differences under 50% off and 85% right in sign). RPBE met it. Trends between faces are barely tested. No measured case had a halogen, a precursor or a large ligand, or was on Mo or a silicide.", "A random 162 steps were searched again on PET-MAD alone, about three times as hard and from another seed. In rev-vdW-DF2 its top was over 0.1 eV lower (about 14% of a typical barrier) in 24, and that much higher in 11. Only 10 of the lower ones were converged saddles that lead to the products, and those were at most 0.5 eV lower.", "As a test of the program alone, VASP made r²SCAN+rVV10 single points on the same structures for 1099 steps of smaller fragments without spin. Its barriers differed from our DFT code's by a mean 0.004 eV (0.6% of their mean size), and by at most 0.03."], "outcome": "On the lowest proposed path DFT couldn't converge this step's saddle, so the barrier is only an estimate, which may be too high or too low. The top is no stationary point: DFT relaxed it with its reacting coordinates held where PET-MAD's path was highest, and with springs on any other bond within the adsorbate that was about to part. ", "reaction_energy_eV": {"rev-vdW-DF2": 0.75, "r²SCAN+rVV10": 0.69, "optB88-vdW": 0.71, "RPBE": 0.65, "range": "0.10 eV, 14% of their mean size (0.06 eV without RPBE)", "signs": "agree"}, "in_rev-vdW-DF2": {"apart": {"SiI2CH3*": "Si to 1 Si and 2 Ti; I to 1 Ti (×2)", "CH3*": "C to 1 Si", "SiI2*": "Si to 1 Si and 1 Ti; I to 1 Ti"}, "at_the_top": {"bonds_to_the_slab_Å": {"C1–Ti(s)": [2.16], "Si5–Ti(s)": [2.5, 3.01], "Si5–Si(s)": [2.69, 2.92], "I7–Ti(s)": [2.84]}, "own_bonds_Å": {"C1–H2": 1.1, "C1–H3": 1.1, "C1–H4": 1.11, "Si5–I6": 2.5, "Si5–I7": 2.7}, "bader_charge_e": -0.87, "bader_charges_e": {"C1": -0.49, "H2": 0.01, "H3": 0.01, "H4": -0.01, "Si5": 0.43, "I6": -0.43, "I7": -0.4}, "work_function_eV": {"clean": 4.38, "with_it": 4.78}, "d_band_centre_of_the_bonded_atoms_when_clean_eV": 1.04, "largest_move_of_a_slab_atom_Å": 0.24, "wavenumbers_cm-1": "191i 24 31 45 52 89 95 102 133 160 216 291 361 418 462 1071 1336 1364 2861 2973 3020", "structure_Å": "C1 0.00 0.00 2.29; H2 -0.88 -0.17 2.92; H3 0.90 -0.32 2.83; H4 0.08 1.09 2.11; Si5 -0.21 -2.99 1.68; I6 0.96 -3.46 3.84; I7 -2.75 -2.93 2.59; Ti(s) -0.11 -0.39 0.16; Si(s) -1.73 -2.26 -0.71; Ti(s) 0.76 -3.33 -0.59; Si(s) -1.33 -4.71 -0.07; Ti(s) -3.78 -3.57 0.02"}}, "run_times": ["a search for a fragment's poses with the learned potential PET-MAD (79 atoms): 822 s on 16 vCPUs (Intel Xeon).", "a search for a step's saddles with the learned potential PET-MAD (79 atoms): 1,965 s on 16 vCPUs (Intel Xeon).", "rev-vdW-DF2 search for a saddle and its ends in our DFT code, with the learned potential PET-MAD choosing the steps, 2 runs (79 atoms): 435 to 1,264 s each on 16 vCPUs (Intel Xeon).", "rev-vdW-DF2 relaxation of a slab in our DFT code (72 atoms): 31 s on 16 vCPUs (AMD EPYC).", "rev-vdW-DF2 single point on a slab in our DFT code, with a search for lower electronic states, 3 runs (72 to 79 atoms): 14 to 344 s each on 16 vCPUs (AMD EPYC).", "r²SCAN+rVV10 single point on a slab in our DFT code, with a search for lower electronic states, 2 runs (72 to 79 atoms): 104 to 246 s each on 16 vCPUs (AMD EPYC, Intel Xeon).", "optB88-vdW single point on a slab in our DFT code, with a search for lower electronic states, 2 runs (72 to 79 atoms): 31 to 38 s each on 16 vCPUs (AMD EPYC).", "RPBE single point on a slab in our DFT code, with a search for lower electronic states, 2 runs (72 to 79 atoms): 40 to 56 s each on 16 vCPUs (Intel Xeon).", "searches for saddles and their ends with a learned potential, and not DFT (79 atoms): 42 s on one shared H100.", "rev-vdW-DF2 force constants of an adsorbate by finite differences in our DFT code, 2 runs (79 atoms): 286 to 452 s each on 16 vCPUs (AMD EPYC, Intel Xeon)."]}